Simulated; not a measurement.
{"formula": "H4B2O4", "space_group": "P2_1/c", "property": "relaxed structure and ground state", "method": {"name": "PBEsol", "program": "VASP 6.6.1", "in_general": "The crystal is relaxed with density functional theory in VASP, a plane-wave PAW code, using PBEsol, a GGA functional, with spin. DFT starts from a learned potential's guess (PET-MAD or PET-OMat) where that lies near the starting structure, and from the starting structure too where the guess goes far. A few collinear magnetic orders are tried wherever a moment survives, and the relaxation keeps the starting symmetry unless such an order lowers it. All this is at 0 K, for perfectly ordered crystals, without zero-point energy, spin–orbit coupling, a Hubbard U or long-range dispersion forces. VASP gives the energies, forces and stresses, and our own optimiser moves the atoms and the cell, with the stress corrected for the finite cutoff."}, "notes": ["Its formula, as written here, counts as 2 formula units."], "values": {"volume_Å3_per_atom": 9.63, "density_g_per_cm3": 1.55, "formation_energy_eV_per_atom": -1.428, "band_gap_eV": 4.57, "least_direct_gap_eV": 4.58, "magnetic_order": "none"}, "structure": {"cell": {"a": 7.87, "b": 7.523, "c": 7.688, "beta": 122.2}, "sites": [["H", "4e", 0.0683, 0.1937, 0.0678], ["H", "4e", 0.1927, 0.5685, 0.6946], ["H", "4e", 0.3495, 0.6245, 0.347], ["H", "4e", 0.3749, 0.1519, 0.8765], ["B", "4e", 0.0837, 0.5783, 0.0835], ["B", "4e", 0.4211, 0.0836, 0.4227], ["O", "4e", 0.0561, 0.7414, 0.5575], ["O", "4e", 0.2391, 0.0564, 0.2439], ["O", "4e", 0.2595, 0.5244, 0.2557], ["O", "4e", 0.4748, 0.2425, 0.9766]], "relaxed_in": "PBEsol", "starting_structure": "a measured one from the Crystallography Open Database", "before_relaxation": {"space_group": "P2_1/c", "cell": {"a": 7.409, "b": 7.666, "c": 7.042, "beta": 116.04}, "sites": [["H", "4e", 0.048, 0.211, 0.042], ["H", "4e", 0.208, 0.546, 0.708], ["H", "4e", 0.328, 0.605, 0.334], ["H", "4e", 0.392, 0.176, 0.901], ["B", "4e", 0.08, 0.5763, 0.0839], ["B", "4e", 0.4235, 0.0816, 0.4243], ["O", "4e", 0.0537, 0.7468, 0.5591], ["O", "4e", 0.2462, 0.0551, 0.2479], ["O", "4e", 0.2498, 0.5226, 0.2543], ["O", "4e", 0.4758, 0.2485, 0.9797]]}}, "measured": ["Measured at an unlisted temperature: a = 7.409 Å, b = 7.666 Å, c = 7.042 Å and β = 116.04° (Baber et al., New Journal of Chemistry, 2003; COD 7050579). The relaxed volume is 7.2% larger. In the measured cell, the relaxed fractional coordinates put every atom but H within 0.07 Å of its measured place, and every H within 0.25 Å. A measured place of H is often rough, above all where it was found with X-rays, which hardly see H and put it too near the atom that it is bonded to."], "notes_on_the_results": {"notes": ["Relaxed H₄B₂O₄ (its formula unit is taken as H₂BO₂): space group P2_1/c, 40 atoms in the primitive cell, 9.63 Å³ per atom, 1.55 g/cm³", "Neighbours: H1, H2, H3 and H4 have 1 O at 1.01 to 1.02 Å, and face 1 O at 1.59 to 1.66 Å (O–H···O 163 to 166°). B1 and B2 have 2 O at 1.37 Å (116° apart) and 1 B at 1.72 Å. O1, O2, O3 and O4 have 1 H at 1.01 to 1.02 Å and 1 B at 1.37 Å.", "The strongest bonds, judged by their lengths, form separate H₄B₂O₄ groups, and the shortest contact between those is H–O at 1.59 Å. Between atoms other than H it is O–O at 2.59 Å.", "DFT ends in this structure both from the starting structure and from a learned potential's guess.", "Formation energy: −1.428 eV per atom, from H₂ molecules, α-rhombohedral B (space group R-3m) and O₂ molecules.", "Magnetism: no moments survive from a start with parallel spins.", "Band gap (PBEsol): 4.57 eV, indirect, from a point near k = (0, 0.17, 0.08) to Γ. At their nearest, the two edges' k-points lie 0.16 Å⁻¹ apart. The least direct gap is 4.58 eV, at Γ. Here k is in the reciprocal axes of the conventional cell."]}, "run_times": {"this_calculation": ["The learned potential PET-MAD, first guess at the structure, which DFT may not use (40 atoms): 18 s on 4 vCPUs (AMD EPYC).", "VASP, PBEsol single point, 2 runs (40 atoms, 16 k-points, spin-polarised, light settings): 54 to 67 s each on 32 vCPUs (AMD EPYC).", "The learned potential PET-OMat, finite-difference Hessian to precondition DFT's relaxation, 6 runs (40 atoms): 12 to 24 s each on 4 vCPUs, summing to 1.7 min.", "VASP, PBEsol relaxation, 5 runs (40 atoms): from 74 s (12 k-points, 3 steps) to 7.7 min (12 k-points, 13 steps) on 32 vCPUs, summing to 23 min.", "VASP, PBEsol relaxation, unconverged (40 atoms, 8 k-points, 26 steps): 17 min on 32 vCPUs (AMD EPYC).", "VASP, PBEsol single point with band energies (40 atoms, 3×3×3 k-mesh, bands at 97 k-points): 4.3 min on 32 vCPUs (AMD EPYC).", "Together these used 25 vCPU-hours."]}}